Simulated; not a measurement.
{"material": "amorphous Zr₀.₉P₀.₁O₂.₀₅ on Si", "family": "amorphous insulators on silicon, germanium and other cubic channels", "design": {"channel": "Si", "host": "Zr", "guest": "P", "share": 0.1, "nitrogen": 0}, "what": "one cell of amorphous Zr₀.₉P₀.₁O₂.₀₅", "formula": "Zr31O72P4", "method": "Quenched from the melt with the learned potential PET-MAD, which also gave the vibrations, and relaxed with its cell in r²SCAN (our DFT code). The gap with vibrations is from one snapshot, so its difference from the gap at rest is noisy. A gap is at Γ. It passes over one filled level for every 20 anions, and up to as many empty ones that are spread over fewer than ten atoms. The optical permittivity is from r²SCAN in VASP.", "check_against_measurements": {"summary": "This method failed its check, against internal photoemission from one group on 12 channels and photoemission from seven groups on silicon. Between channels, a change in the insulator's conduction edge over the channel's valence edge was 0.68 eV off (root mean square), where 0.5 was allowed and predicting no change gives 0.70. A change of insulator was 0.69 eV off for electrons, against 0.64, and 0.87 for holes, against 0.92. Without silica, both were about twice as far off as predicting no change. Against internal photoemission, the conduction edges of insulators other than silica lay 0.5 eV too low on silicon, on average, and 0.5 eV too high on germanium. Barriers for holes were 0.7 eV too high on average, and Al₂O₃'s and HfO₂'s on silicon 0.9 to 2.3 eV too high. Nine of the alloy channels weren't compared, SiGe among them. The channel's gap, which the barrier for electrons subtracts, is unchecked, as are the density, the permittivity and the bonds.", "properties": {}}, "caveats": ["By our own rule, a cell is partly crystallised if its cations' strongest Bragg peak is over half a perfect crystal's. Glassy ones have 0.15 to 0.4 of it, and some lie between.", "The hybrid's gaps of these glasses can miss those of real films by about 2 eV either way. Silica's is 9.9 eV against a measured 8.9 (Afanas'ev and Stesmans, 2000)."], "quench_ps": 13.8, "partly_crystallised": false, "density_g_cm3": 4.742, "optical_permittivity_zz": 4.084, "gap_ev": {"r2scan": 4.098, "hse06": 5.162, "dielectric_dependent_pbe0": 5.882, "dielectric_dependent_pbe0_with_vibrations": 5.665}, "cations": {"P": {"anions_around": 4.0, "median_bond_angstrom": 1.526}, "Zr": {"anions_around": 6.29, "median_bond_angstrom": 2.136}}, "largest_force_left_ev_angstrom": 0.034, "structure_from_learned_potential": {"lattice_angstrom": [[11.275, 0.0, 0.0], [0.0, 11.275, 0.0], [0.0, 0.0, 11.275]], "sites_fractional": [["O", 0.0554, 0.4962, 0.7237], ["O", 0.2787, 0.5777, 0.421], ["O", 0.3104, 0.5803, 0.1957], ["O", 0.1784, 0.3308, 0.86], ["O", 0.6156, 0.3415, 0.7742], ["O", 0.8861, 0.0377, 0.0776], ["O", 0.8585, 0.2957, 0.1404], ["Zr", 0.9794, 0.0253, 0.2448], ["Zr", 0.1238, 0.2282, 0.4641], ["O", 0.2456, 0.362, 0.1657], ["Zr", 0.5864, 0.419, 0.9362], ["O", 0.0866, 0.4096, 0.4192], ["O", 0.5979, 0.9687, 0.9579], ["Zr", 0.7672, 0.9, 0.017], ["Zr", 0.9625, 0.4336, 0.5649], ["O", 0.9322, 0.8394, 0.9684], ["Zr", 0.1349, 0.168, 0.7752], ["O", 0.9397, 0.8696, 0.2974], ["O", 0.6162, 0.7358, 0.7039], ["O", 0.0323, 0.6867, 0.8357], ["Zr", 0.4563, 0.2425, 0.7155], ["Zr", 0.4322, 0.6946, 0.3866], ["Zr", 0.366, 0.462, 0.5354], ["O", 0.0017, 0.0517, 0.4446], ["O", 0.6754, 0.9553, 0.7475], ["O", 0.1951, 0.5353, 0.9651], ["Zr", 0.153, 0.5208, 0.2909], ["O", 0.7443, 0.4808, 0.9917], ["O", 0.4575, 0.5135, 0.0372], ["O", 0.9556, 0.3887, 0.9592], ["P", 0.6723, 0.6743, 0.8137], ["O", 0.8502, 0.6104, 0.2618], ["O", 0.3459, 0.0825, 0.0549], ["O", 0.5258, 0.7824, 0.2744], ["Zr", 0.507, 0.1473, 0.0105], ["O", 0.4537, 0.0181, 0.3579], ["Zr", 0.3269, 0.6508, 0.0229], ["O", 0.0413, 0.8456, 0.5267], ["O", 0.5077, 0.3381, 0.5395], ["P", 0.0117, 0.7301, 0.9623], ["O", 0.5794, 0.5803, 0.8419], ["O", 0.15, 0.9973, 0.1657], ["O", 0.2859, 0.8254, 0.6274], ["Zr", 0.2329, 0.1684, 0.1844], ["Zr", 0.1689, 0.7056, 0.5135], ["Zr", 0.422, 0.4184, 0.1882], ["P", 0.0011, 0.9707, 0.5587], ["O", 0.0819, 0.0308, 0.646], ["O", 0.8579, 0.397, 0.7226], ["O", 0.4626, 0.1008, 0.5775], ["Zr", 0.913, 0.713, 0.3832], ["O", 0.734, 0.2071, 0.942], ["Zr", 0.4173, 0.7225, 0.6929], ["Zr", 0.3585, 0.9562, 0.5124], ["O", 0.004, 0.6122, 0.5236], ["O", 0.2574, 0.5956, 0.6335], ["O", 0.9402, 0.6242, 0.0158], ["O", 0.6429, 0.2353, 0.3851], ["O", 0.4767, 0.6096, 0.5501], ["O", 0.3, 0.1667, 0.7254], ["O", 0.7916, 0.627, 0.7724], ["O", 0.261, 0.0971, 0.4461], ["Zr", 0.2248, 0.9369, 0.0145], ["Zr", 0.5997, 0.9432, 0.2808], ["O", 0.0945, 0.2827, 0.6286], ["O", 0.0987, 0.2044, 0.0514], ["O", 0.6872, 0.9767, 0.4328], ["O", 0.4494, 0.2846, 0.9123], ["O", 0.0352, 0.4707, 0.1668], ["O", 0.0948, 0.6786, 0.3341], ["Zr", 0.922, 0.5245, 0.8408], ["Zr", 0.7065, 0.2366, 0.2101], ["O", 0.0899, 0.1832, 0.2871], ["O", 0.7152, 0.1729, 0.6185], ["O", 0.606, 0.0868, 0.1608], ["O", 0.5057, 0.8356, 0.5258], ["O", 0.5653, 0.3126, 0.1009], ["O", 0.161, 0.0191, 0.8811], ["O", 0.2963, 0.3174, 0.448], ["Zr", 0.8072, 0.1289, 0.4744], ["O", 0.7751, 0.7481, 0.4942], ["O", 0.7902, 0.4706, 0.503], ["Zr", 0.6849, 0.8648, 0.5744], ["O", 0.7235, 0.8614, 0.1688], ["Zr", 0.1233, 0.3817, 0.0269], ["O", 0.9183, 0.2636, 0.4888], ["O", 0.3585, 0.4041, 0.7066], ["O", 0.3582, 0.8192, 0.0307], ["O", 0.2968, 0.8078, 0.4071], ["O", 0.6927, 0.7585, 0.9177], ["Zr", 0.7721, 0.2486, 0.7621], ["Zr", 0.6502, 0.4173, 0.4265], ["Zr", 0.4372, 0.1955, 0.4239], ["Zr", 0.9121, 0.1955, 0.9952], ["O", 0.9403, 0.177, 0.8205], ["P", 0.564, 0.9676, 0.8224], ["O", 0.8669, 0.9741, 0.5906], ["O", 0.5203, 0.0983, 0.8209], ["O", 0.4875, 0.4891, 0.3453], ["O", 0.3458, 0.6431, 0.8374], ["O", 0.4634, 0.8845, 0.7915], ["O", 0.4017, 0.2351, 0.2461], ["Zr", 0.2237, 0.4972, 0.7879], ["O", 0.8234, 0.1157, 0.292], ["Zr", 0.853, 0.4847, 0.1372], ["O", 0.1316, 0.7616, 0.0225], ["O", 0.7115, 0.4173, 0.2584]]}, "structure_after_r2scan": {"lattice_angstrom": [[11.036, -0.24, -0.061], [-0.24, 11.219, -0.055], [-0.061, -0.055, 11.611]], "sites_fractional": [["O", 0.0617, 0.501, 0.7264], ["O", 0.2686, 0.5663, 0.4258], ["O", 0.3238, 0.5945, 0.2047], ["O", 0.1777, 0.3312, 0.86], ["O", 0.6191, 0.3385, 0.7752], ["O", 0.881, 0.0384, 0.0797], ["O", 0.8526, 0.2929, 0.1396], ["Zr", 0.9721, 0.0234, 0.2448], ["Zr", 0.1222, 0.2272, 0.4654], ["O", 0.249, 0.3686, 0.1611], ["Zr", 0.5825, 0.4175, 0.935], ["O", 0.0808, 0.4065, 0.4148], ["O", 0.6019, 0.9708, 0.9552], ["Zr", 0.7651, 0.8942, 0.017], ["Zr", 0.9673, 0.4321, 0.5679], ["O", 0.9372, 0.838, 0.9804], ["Zr", 0.1307, 0.1651, 0.7739], ["O", 0.9348, 0.8659, 0.297], ["O", 0.6196, 0.7276, 0.7038], ["O", 0.0301, 0.691, 0.8412], ["Zr", 0.4582, 0.2421, 0.7134], ["Zr", 0.4179, 0.6748, 0.3535], ["Zr", 0.3721, 0.4685, 0.5395], ["O", 0.993, 0.0498, 0.4443], ["O", 0.6824, 0.953, 0.7537], ["O", 0.1987, 0.538, 0.9612], ["Zr", 0.1487, 0.5164, 0.2919], ["O", 0.7432, 0.479, 0.9938], ["O", 0.4577, 0.5148, 0.0367], ["O", 0.9539, 0.3847, 0.9563], ["P", 0.6721, 0.6672, 0.8115], ["O", 0.8481, 0.6093, 0.2597], ["O", 0.3446, 0.0895, 0.0571], ["O", 0.5311, 0.7905, 0.2905], ["Zr", 0.5138, 0.1449, 0.0033], ["O", 0.4614, 0.0219, 0.3642], ["Zr", 0.3342, 0.6587, 0.0153], ["O", 0.0385, 0.8447, 0.5186], ["O", 0.516, 0.3517, 0.5338], ["P", 0.0131, 0.729, 0.9661], ["O", 0.5766, 0.5703, 0.838], ["O", 0.1429, 0.9991, 0.1603], ["O", 0.2778, 0.8297, 0.6209], ["Zr", 0.229, 0.1724, 0.1818], ["Zr", 0.172, 0.7037, 0.5134], ["Zr", 0.4303, 0.4183, 0.1851], ["P", 0.9998, 0.9684, 0.554], ["O", 0.0858, 0.0318, 0.638], ["O", 0.8613, 0.3912, 0.721], ["O", 0.4573, 0.1161, 0.5776], ["Zr", 0.9109, 0.7105, 0.3849], ["O", 0.7246, 0.2038, 0.9405], ["Zr", 0.4167, 0.7339, 0.6819], ["Zr", 0.3609, 0.9547, 0.5055], ["O", 0.0082, 0.6103, 0.5269], ["O", 0.2669, 0.5992, 0.6357], ["O", 0.9421, 0.619, 0.0154], ["O", 0.6467, 0.2368, 0.3895], ["O", 0.4732, 0.6281, 0.5287], ["O", 0.2983, 0.1661, 0.7333], ["O", 0.7929, 0.6195, 0.7752], ["O", 0.2596, 0.0964, 0.4463], ["Zr", 0.2236, 0.9422, 0.0144], ["Zr", 0.6098, 0.9509, 0.2837], ["O", 0.0958, 0.284, 0.6271], ["O", 0.0937, 0.2077, 0.0552], ["O", 0.6898, 0.9688, 0.44], ["O", 0.4498, 0.2794, 0.9089], ["O", 0.0358, 0.4674, 0.1614], ["O", 0.0925, 0.6728, 0.3366], ["Zr", 0.9253, 0.5209, 0.8406], ["Zr", 0.7008, 0.2353, 0.2151], ["O", 0.0892, 0.1802, 0.2887], ["O", 0.7144, 0.166, 0.6192], ["O", 0.5973, 0.0881, 0.159], ["O", 0.5075, 0.865, 0.5673], ["O", 0.5621, 0.3102, 0.0978], ["O", 0.1557, 0.0223, 0.8844], ["O", 0.2947, 0.3203, 0.4574], ["Zr", 0.7991, 0.1286, 0.4744], ["O", 0.7731, 0.743, 0.493], ["O", 0.7992, 0.4725, 0.5011], ["Zr", 0.6933, 0.8616, 0.5819], ["O", 0.7149, 0.8615, 0.1639], ["Zr", 0.126, 0.3834, 0.0223], ["O", 0.9185, 0.262, 0.4867], ["O", 0.3656, 0.4063, 0.7052], ["O", 0.3633, 0.8289, 0.031], ["O", 0.3027, 0.8014, 0.4065], ["O", 0.6922, 0.7532, 0.9133], ["Zr", 0.7698, 0.2412, 0.7624], ["Zr", 0.6545, 0.4231, 0.4231], ["Zr", 0.4336, 0.2007, 0.4267], ["Zr", 0.9044, 0.195, 0.9956], ["O", 0.9353, 0.1717, 0.8258], ["P", 0.5678, 0.966, 0.8228], ["O", 0.867, 0.9694, 0.5955], ["O", 0.5237, 0.0951, 0.8156], ["O", 0.4904, 0.4907, 0.3394], ["O", 0.351, 0.6519, 0.8376], ["O", 0.4637, 0.8772, 0.7999], ["O", 0.3978, 0.2421, 0.2542], ["Zr", 0.2331, 0.4986, 0.7875], ["O", 0.8077, 0.1039, 0.2915], ["Zr", 0.8516, 0.4844, 0.1363], ["O", 0.1382, 0.7597, 0.0238], ["O", 0.7065, 0.4162, 0.2562]]}, "run_times": ["r²SCAN and HSE06 on the channel's crystal in our DFT code (8 atoms): 26 s on 16 vCPUs (Intel Xeon).", "melt, quench and vibrations of the glass with PET-MAD, 6 runs (107 atoms): 3,050 to 3,135 s each on 4 vCPUs (AMD EPYC).", "r²SCAN relaxation of the glass in our DFT code, 6 runs (107 atoms): 244 to 1,217 s each on 16 vCPUs (AMD EPYC, Intel Xeon).", "levels of the glass in our DFT code, once with HSE06 and twice with dielectric-dependent PBE0, 6 runs (107 atoms): 232 to 484 s each on 16 vCPUs (AMD EPYC, Intel Xeon).", "melt and quench of the insulator on the channel with PET-MAD, 10 runs (217 atoms): 578 to 1,418 s each on 16 vCPUs (AMD EPYC, Intel Xeon).", "r²SCAN relaxation of the stack in our DFT code, 10 runs (217 atoms): 130 to 360 s each on 16 vCPUs (AMD EPYC, Intel Xeon)."]}